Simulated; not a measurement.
{"series": "Exchange of OEt in B(OEt)3 with a co-reactant, in the gas", "what_changes": "the co-reactant", "about": "These values are gathered from the members' own records, and the series may have further members that aren't given here. A pair of members is compared in the methods that have both. The methods disagree on it if two put it in opposite orders, each by more than any stated margin, and it's otherwise too close to tell if one is within that margin. Signs are counted likewise. A percentage is null where the mean size is within the margin. Agreement between methods doesn't show that they're right.", "quantities": [{"quantity": "the reaction's enthalpy at 298 K, in kJ/mol", "methods_and_checks": ["Single points, in Gaussian bases, on PBE0-D3(BJ) structures, with shared vibrational and spin–orbit terms. CCSD(T) is in a triple-zeta basis, with MP2's correction to quadruple zeta. A member may never have been made. The check that follows covers only the members that are marked as within it. On 30 measured exchange enthalpies (nearly all the mean, per ligand, of replacing all of a centre's halides, methyls or hydrides with HF or water), ωB97M-V is off by a mean of 5 kJ/mol (11%), and passes the marks that were set beforehand."], "members": [{"member": "HF, which leaves F on the centre and gives H–OEt", "ωB97M-V": -11.1, "PBE0-D3(BJ)": -11.6, "r²SCAN-D4": -14.6, "ωB97M(2)": -9.7, "CCSD(T)": -7.9}, {"member": "NH3, which leaves NH2 on the centre and gives H–OEt", "ωB97M-V": 37.8, "PBE0-D3(BJ)": 33.4, "r²SCAN-D4": 38.0, "ωB97M(2)": 38.1, "CCSD(T)": 40.7}, {"member": "H2O, which leaves OH on the centre and gives H–OEt", "ωB97M-V": 7.0, "PBE0-D3(BJ)": 5.0, "r²SCAN-D4": 5.5, "ωB97M(2)": 7.3, "CCSD(T)": 8.7}, {"member": "H2S, which leaves SH on the centre and gives H–OEt", "ωB97M-V": 71.8, "PBE0-D3(BJ)": 62.1, "r²SCAN-D4": 67.5, "ωB97M(2)": 69.4, "CCSD(T)": 71.6}], "agreement": {"margin": 4.0, "all methods": {"on_each_member's_sign": {"agree": 4, "disagree": 0}, "on_each_pair's_order": {"agree": 6, "disagree": 0}}, "PBE0-D3(BJ) against ωB97M-V": {"on_each_member's_sign": {"agree": 4, "disagree": 0}, "on_each_pair's_order": {"agree": 6, "disagree": 0}, "mean_difference": -4.15, "mean_absolute_difference_as_percent_of_the_mean_size": 13.0, "mean_absolute_difference_in_changes_between_members_as_percent_of_their_mean_size": 10.7}, "r²SCAN-D4 against ωB97M-V": {"on_each_member's_sign": {"agree": 4, "disagree": 0}, "on_each_pair's_order": {"agree": 6, "disagree": 0}, "mean_difference": -2.27, "mean_absolute_difference_as_percent_of_the_mean_size": 7.4, "mean_absolute_difference_in_changes_between_members_as_percent_of_their_mean_size": 5.5}, "ωB97M(2) against ωB97M-V": {"on_each_member's_sign": {"agree": 4, "disagree": 0}, "on_each_pair's_order": {"agree": 6, "disagree": 0}, "mean_difference": -0.1, "mean_absolute_difference_as_percent_of_the_mean_size": 3.4, "mean_absolute_difference_in_changes_between_members_as_percent_of_their_mean_size": 4.1}, "CCSD(T) against ωB97M-V": {"on_each_member's_sign": {"agree": 4, "disagree": 0}, "on_each_pair's_order": {"agree": 6, "disagree": 0}, "mean_difference": 1.9, "mean_absolute_difference_as_percent_of_the_mean_size": 6.3, "mean_absolute_difference_in_changes_between_members_as_percent_of_their_mean_size": 4.1}}}, {"quantity": "the saddle point's enthalpy over the separate reactants at 298 K, in kJ/mol", "methods_and_checks": ["Single points, in Gaussian bases, on PBE0-D3(BJ) structures, with shared vibrational and spin–orbit terms. CCSD(T) is in a triple-zeta basis, with MP2's correction to quadruple zeta. A member may never have been made. The check that follows covers only the members that are marked as within it. A check on 9 measured activation energies (of β-hydride elimination from alkyls of B, Al and Ga, and of the decay of SiH4, Si2H6 and GeH4) missed its marks, as only 5 gave a saddle in PBE0. With ωB97M-V added for such saddles, 9 of the same cases give one, and ωB97M-V is off by a mean of 10 kJ/mol (6.3%), and most on Si2H6, whose saddle lies under its products. Its changes between like molecules are 83% off, and too few are clear for a verdict. Any complex of the two reactants isn't calculated here. Where a Lewis acid meets a base such as NH3 or H2O, the barrier from their complex can be higher by 100 kJ/mol or more."], "members": [{"member": "HF, which leaves F on the centre and gives H–OEt", "ωB97M-V": 64.6, "PBE0-D3(BJ)": 64.9, "r²SCAN-D4": 55.2, "ωB97M(2)": 70.7, "CCSD(T)": 74.6}, {"member": "NH3, which leaves NH2 on the centre and gives H–OEt", "ωB97M-V": 101.8, "PBE0-D3(BJ)": 92.4, "r²SCAN-D4": 93.0, "ωB97M(2)": 104.6, "CCSD(T)": 105.5}, {"member": "H2O, which leaves OH on the centre and gives H–OEt", "ωB97M-V": 90.0, "PBE0-D3(BJ)": 84.5, "r²SCAN-D4": 81.5, "ωB97M(2)": 94.7, "CCSD(T)": 95.7}, {"member": "H2S, which leaves SH on the centre and gives H–OEt", "ωB97M-V": 115.9, "PBE0-D3(BJ)": 101.2, "r²SCAN-D4": 98.9, "ωB97M(2)": 118.7, "CCSD(T)": 119.9}], "agreement": {"margin": 4.0, "all methods": {"on_each_member's_sign": {"agree": 4, "disagree": 0}, "on_each_pair's_order": {"agree": 6, "disagree": 0}}, "PBE0-D3(BJ) against ωB97M-V": {"on_each_member's_sign": {"agree": 4, "disagree": 0}, "on_each_pair's_order": {"agree": 6, "disagree": 0}, "mean_difference": -7.32, "mean_absolute_difference_as_percent_of_the_mean_size": 8.0, "mean_absolute_difference_in_changes_between_members_as_percent_of_their_mean_size": 29.5}, "r²SCAN-D4 against ωB97M-V": {"on_each_member's_sign": {"agree": 4, "disagree": 0}, "on_each_pair's_order": {"agree": 6, "disagree": 0}, "mean_difference": -10.9, "mean_absolute_difference_as_percent_of_the_mean_size": 11.7, "mean_absolute_difference_in_changes_between_members_as_percent_of_their_mean_size": 15.8}, "ωB97M(2) against ωB97M-V": {"on_each_member's_sign": {"agree": 4, "disagree": 0}, "on_each_pair's_order": {"agree": 6, "disagree": 0}, "mean_difference": 4.1, "mean_absolute_difference_as_percent_of_the_mean_size": 4.4, "mean_absolute_difference_in_changes_between_members_as_percent_of_their_mean_size": 7.1}, "CCSD(T) against ωB97M-V": {"on_each_member's_sign": {"agree": 4, "disagree": 0}, "on_each_pair's_order": {"agree": 6, "disagree": 0}, "mean_difference": 5.85, "mean_absolute_difference_as_percent_of_the_mean_size": 6.3, "mean_absolute_difference_in_changes_between_members_as_percent_of_their_mean_size": 12.4}}}]}